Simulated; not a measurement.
{"formula": "WS2", "space_group": "P6_3/mmc", "property": "point defect", "of": {"defect": "interstitial Cu"}, "method": {"name": "HSE06 supercell at one k-point, with the atoms relaxed from where r²SCAN+rVV10 left them after a search in PBEsol, and corrected for its size, with r²SCAN+rVV10's changes of energy in a larger supercell of 114 atoms", "program": "VASP 6.6.1, with our DFT code for the band gap and the permittivities, and pydefect 0.10.1 for the correction", "known_error": "Twelve levels of V to Ni in five semiconductors, none an oxide or halide, lay 0.2 eV too near the valence band on average and up to 0.75; those tests had no larger supercell and no relaxation in the hybrid. This method failed a later check on impurities of many sorts, though it would have passed without the cases in Ge. It missed 11 of 52 measured levels, and we allowed at most a fifth. With each missed one put at a band edge, it was off by 17% of the gap on average, and a guess of mid-gap by 24%. That leaves out 54 more, which it hadn't settled or hadn't been run for. Of the 33 in hosts other than Ge it missed 2, and was off by 9%, against that guess's 24%."}, "notes": ["Charges from +3 to −1 were calculated, in a supercell of 54 atoms whose images lie 9.5 Å apart. There, at one mean-value k-point, away from Γ, VASP relaxed 13 defect structures with PBEsol, and then, with r²SCAN+rVV10, the best at each charge that the defect held. A relaxation stops, often at its first step in the second functional, once it is predicted to gain under 4 meV more in the first or 8 meV in the second, and that gain is counted. One that runs out of steps may have up to 50 meV left. The size correction (after Kumagai and Oba) uses a static permittivity of 5.4 to 13.3 by axis.", "Where Cu has a partly filled d or f shell, its levels are less sure, since its starting structures and spins come from semilocal functionals, and a hybrid too can misplace such a shell.", "Only its likeliest places were calculated, so a lower one may have been missed. Only the nearest neighbours are listed, so longer bonds may be left out.", "A shallow level's depth isn't the hybrid's own, since the model takes its mass and permittivity from the study in r²SCAN.", "The remaining notes are on the crystal's structure and ground state.", "The gap in r²SCAN+rVV10 is typically 20 to 30% too narrow, by our tests."], "values": {"host_band_gap_eV": 1.59, "stable_charges": [1, 0], "transition_levels": [{"charges": "+1/0", "above_valence_band_eV": 1.51, "below_conduction_band_eV": 0.08, "kind": "shallow donor"}]}, "structure": {"cell": {"a": 3.17, "c": 12.492}, "sites": [["W", "2c", "1/3", "2/3", 0.25], ["S", "4f", "1/3", "2/3", 0.6249]], "relaxed_in": "r²SCAN+rVV10", "starting_structure": "a measured one from the Crystallography Open Database"}, "ground_state": {"method": "r²SCAN+rVV10", "program": "our DFT code", "energy_above_hull_meV_per_atom": 0, "magnetic_order": "none"}, "notes_on_the_results": {"notes": ["VASP then relaxed the perfect cell and four of the defect's structures in HSE06, on the same lattice but without dispersion forces. The perfect cell's atoms moved by up to 0.02 Å, which gained 0.13 eV, and the defect's structures were given the same moves beforehand. The valence-band top is the perfect cell's highest level, moved by r²SCAN's step from its k-point to the true top. The gap of 1.59 eV is HSE06's by our DFT code on r²SCAN's structure, plus the 0.01 eV by which relaxing widened it at the cell's k-point. These values leave out spin–orbit coupling, which narrows the ground state's gap by 0.05 eV.", "With r²SCAN+rVV10, VASP also relaxed the states that are stable or nearly so in a larger supercell, of 114 atoms whose images lie 13.8 Å apart, and corrected them likewise. That changed their energies by +0.05 eV at +1 and −0.05 eV at 0. HSE06 wasn't run in that cell, and its energies at those charges are given the same changes.", "As the Fermi level rises through the gap, the defect's charge goes from +1 to 0. (+1/0) is shallow: no deeper state of its electron was found, and a hydrogen-like model with a calculated band mass of 0.55 free-electron masses binds it by roughly 0.076 eV. No negative state was found to be stable in the gap (though the crossing (+1/−1) lies only 0.08 eV inside the conduction band).", "Counting from the valence-band top, the study from r²SCAN+rVV10's energies, in HSE06's gap of 1.58 eV on r²SCAN's structure, has (+1/0) shallow, about 0.076 eV from the conduction-band bottom by a hydrogen-like model.", "At a charge of +1, it has 4 S at 2.15 to 2.26 Å.", "At a charge of −1 it can rearrange, but the best such structure that was found misses being stable by 0.23 eV where it comes nearest: it has 6 S at 2.41 to 2.45 Å.", "The defect's own relaxation in HSE06 gained 0.00 eV at +1, 0.04 eV at 0 and 0.01 eV at −1.", "The functionals r²SCAN+rVV10 and HSE06 agree that this defect can turn positive (a donor level), and that it is stable at a charge of +1 and 0. A level counts here however deep it is, and needn't dope the crystal. The one level that can be compared is (+1/0): r²SCAN+rVV10 and HSE06 make it shallow by the same hydrogen-like model, and differ by under 1% of the gap. These results aren't independent: the hybrid starts from r²SCAN+rVV10's structures and spins and tries no other charge, and r²SCAN+rVV10 takes HSE06's band edges. The defect wasn't calculated in DD-RSH-CAM.", "Across a series of dopants between the atoms in this crystal, r²SCAN+rVV10, HSE06 and DD-RSH-CAM only partly agree on the trend of the levels that all three give as values. Among 6 dopants, 10 pairs of those levels have the same charges and lie at least 5% of the gap apart in some functional, and all three put 7 of these pairs in the same order. That leaves out any level that one of them doesn't settle, on which they may agree less. On whether a dopant can turn positive, negative, both or neither anywhere in the gap, they agree for 10 of the 11 whose stable charges all three give."]}, "run_times": {"this_property": ["Our DFT code, r²SCAN single point, 2 runs (6 atoms): 5 s (98 k-points) and 5 s (432 k-points) on 4 vCPUs (AMD EPYC).", "Our DFT code, r²SCAN single point with band energies, 4 runs (6 atoms): from 4 s (98 k-points, bands at 7 k-points) to 5 s (98 k-points, bands at 21 k-points) on 4 vCPUs (AMD EPYC), summing to 18 s.", "Our DFT code, HSE06 single point with band energies (6 atoms, 243 k-points, bands at 4 k-points): 33 s on 16 vCPUs (AMD EPYC).", "Our DFT code, r²SCAN DFPT Γ-point phonons, permittivity and Born charges with their ground state (6 atoms, 243 k-points, further k-points of its own for the field's response): 18 s on 16 vCPUs (AMD EPYC).", "pydefect, finite-size charge corrections, 16 runs: 2 to 3 s each on 4 vCPUs (AMD EPYC), summing to 42 s.", "Its runs, timed or not, include those on the perfect crystal, and the semilocal search for the defect's structures."]}}